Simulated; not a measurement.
{"formula": "La2RhIn8", "space_group": "P4/mmm", "property": "plasma frequency and Fermi velocity", "method": {"name": "r²SCAN", "program": "The DFT code and BoltzTraP2 26.3.1", "known_error": "In our tests on 28 metals, its plasma frequencies missed the measured ones by 13% in the median and were mostly too high, most of all in the magnets Fe and FeSn, at 1.7 and 2.6 times the measured."}, "notes": ["BoltzTraP2 interpolated the bands from 1245 irreducible k-points. The sums over the Fermi surface are at 300 K, without spin–orbit coupling. The plasma frequency is Drude's, unscreened. All electrons are taken to have one mean free path λ, which isn't calculated. Correlations that make electrons heavier are left out."], "structure": {"cell": {"a": 4.721, "c": 12.442}, "sites": [["La", "2g", 0, 0, 0.3055], ["Rh", "1a", 0, 0, 0], ["In", "2e", 0, 0.5, 0.5], ["In", "2h", 0.5, 0.5, 0.3055], ["In", "4i", 0, 0.5, 0.1177]], "relaxed_in": "r²SCAN", "starting_structure": "a measured one from the Crystallography Open Database"}, "values": {"plasma_frequency_eV": 4.52, "rms_fermi_velocity_1e5_m_per_s": 7.3, "resistivity_times_mean_free_path_1e-16_ohm_m2": 18.3, "lowest_plasma_frequency_eV": 3.17, "highest_plasma_frequency_eV": 5.06, "resistivity_times_mean_free_path_along_best_axis_1e-16_ohm_m2": 14.9, "resistivity_times_mean_free_path_along_worst_axis_1e-16_ohm_m2": 33.9}, "ground_state": {"method": "r²SCAN", "program": "dft", "energy_above_hull_meV_per_atom": 1, "magnetic_order": "none"}, "notes_on_the_results": {"notes": ["The plasma frequency is 5.06 eV in the ab plane and 3.17 along c, with a root mean square of 4.52.", "The resistivity times λ is 14.9 × 10⁻¹⁶ Ω m² in the ab plane and 33.9 along c, with a harmonic mean of 18.3."]}, "run_times": {"this_property": ["r²SCAN single point with band energies (11 atoms, 196 k-points, bands at 40 k-points): 16 s on 4 vCPUs (AMD EPYC).", "r²SCAN single point with band energies, 8 runs (11 atoms, 196 k-points): from 10 s (bands at 90 k-points) to 47 s (bands at 1,245 k-points) on 16 vCPUs, summing to 3.4 min.", "BoltzTraP2, band interpolation and Boltzmann transport, 5 runs (11 atoms, 6 bands): from 5 s (40 irreducible k-points) to 10 s (1,245 irreducible k-points) on 4 vCPUs (AMD EPYC), summing to 31 s.", "Together these used 58 vCPU-minutes."]}}